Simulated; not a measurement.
{"formula": "Mg3Ga6Al", "space_group": "Immm", "property": "electric field gradients and quadrupole couplings", "method": {"name": "r²SCAN", "program": "dft", "known_error": "In our tests on 74 crystals, 83 quadrupole couplings of various elements lay typically 10% from the measured ones, and within 25% four times in five, though small ones can be far off."}, "notes": ["The gradients are for atoms at rest. Vzz is the tensor's principal value of largest size. A coupling is the size of eQVzz/h, for the isotope's tabulated quadrupole moment Q (Stone, IAEA, INDC(NDS)-0833, 2021). A site's number counts its element's sites in the structure's order."], "caution": "Some of these results are doubtful; see the notes after them.", "structure": {"cell": {"a": 3.079, "b": 5.594, "c": 21.463}, "sites": [["Mg", "2a", 0, 0, 0], ["Mg", "4j", 0.5, 0, 0.2948], ["Ga", "4i", 0, 0, 0.1839], ["Ga", "8l", 0, 0.2471, 0.3958], ["Al", "2c", 0.5, 0.5, 0]], "relaxed_in": "r²SCAN", "starting_structure": "a calculated one from the Alexandria database"}, "values": {"sites": {"Mg1": {"Vzz_1e21_V_per_m2": -0.17, "asymmetry": 0.06, "isotope": "25Mg", "quadrupole_coupling_size_MHz": 0.841, "highest_NQR_line_MHz": 0.252}, "Mg2": {"Vzz_1e21_V_per_m2": 0.13, "asymmetry": 0.23, "isotope": "25Mg", "quadrupole_coupling_size_MHz": 0.626, "highest_NQR_line_MHz": 0.186}, "Ga1": {"Vzz_1e21_V_per_m2": 5.8, "asymmetry": 0.32, "isotope": "69Ga", "quadrupole_coupling_size_MHz": 24.0, "highest_NQR_line_MHz": 12.2}, "Ga2": {"Vzz_1e21_V_per_m2": -4.77, "asymmetry": 0.96, "isotope": "69Ga", "quadrupole_coupling_size_MHz": 19.7, "highest_NQR_line_MHz": 11.3}, "Al": {"Vzz_1e21_V_per_m2": -0.81, "asymmetry": 0.43, "Vzz_axis": "along c", "isotope": "27Al", "quadrupole_coupling_size_MHz": 2.86, "highest_NQR_line_MHz": 0.83}}}, "ground_state": {"method": "r²SCAN", "program": "dft", "energy_above_hull_meV_per_atom": 100, "magnetic_order": "none"}, "notes_on_the_results": {"notes": ["By Löwdin's projections, Al's p orbital along the axis of Vzz holds 0.68 electrons, and the two across it 0.78 each on average. These counts move charge from anions to cations, so they compare only between sites with like neighbours, and to about 0.03 electron. In our tests an imbalance of under 0.2 electron followed the gradient poorly.", "At Mg1, Mg2, Ga1 and Ga2, a coarser mesh of k-points may change the gradient by up to a quarter, or by 0.04 × 10²¹ V/m² where it is small.", "Where the asymmetry is near 1, Vzz's sign and axis say little."]}, "run_times": {"this_property": ["r²SCAN single point with electric field gradients, 2 runs (10 atoms): 18 s (1,620 k-points) and 29 s (2,592 k-points) on 16 vCPUs (AMD EPYC).", "r²SCAN single point (10 atoms, 512 k-points): 31 s on 4 vCPUs (AMD EPYC).", "Together these used 15 vCPU-minutes."]}}